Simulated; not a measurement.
{"formula": "TiCuZn", "space_group": "P-62m", "property": "Bader charges", "method": {"name": "r²SCAN, with Bader's analysis of the density", "program": "our DFT code", "known_error": "In our tests on over 100 crystals, our DFT code's and VASP's mean charges of an element differed by 0.01 e in the median, and by about 0.3 e at most, in perchlorates, where our DFT code's match a calculation with all the electrons."}, "notes": ["Sites are numbered by element in the order of the structure's list, and are given only where an element's atoms differ by 0.05 e or more.", "A Bader charge is not an oxidation state: in a salt it's usually smaller, and in an alloy it also counts how the atoms share the space.", "Our own script averages the atoms' charges, and gives any maximum of the density on a bond between two like atoms of a non-metal or metalloid to those atoms.", "Electrons between the atoms, as in an electride, count as an atom's unless the density has a maximum there.", "The remaining notes are on the crystal's structure and ground state.", "r²SCAN can give a metal moments that are too large, or that the real one lacks, and can choose the wrong order."], "caution": "The crystal's structure or ground state is in some doubt; see the notes after the results.", "structure": {"cell": {"a": 7.085, "c": 2.892}, "sites": [["Ti", "3f", 0.3846, 0, 0], ["Cu", "1a", 0, 0, 0], ["Cu", "2d", "1/3", "2/3", 0.5], ["Zn", "3g", 0.7158, 0, 0.5]], "relaxed_in": "r²SCAN", "starting_structure": "a calculated one from the Alexandria database"}, "values": {"mean_charges_e": {"Ti": 1.27, "Cu": -0.89, "Zn": -0.38}, "charges_of_unlike_sites_e": {"Cu1": -0.61, "Cu2": -1.03}, "mean_basin_volumes_Å3": {"Ti": 11.0, "Cu": 15.7, "Zn": 15.1}}, "ground_state": {"method": "r²SCAN", "program": "our DFT code", "energy_above_hull_meV_per_atom": 29, "magnetic_order": "ferromagnetic", "kind_of_order_is_decided_in_this_method": false}, "notes_on_the_results": {"notes": ["The remaining notes are on the crystal's structure and ground state.", "The magnetic order is undecided, since the lowest states are too close to rank with confidence."]}, "run_times": {"this_property": ["Our DFT code, r²SCAN single point with Bader charges (9 atoms, 960 k-points, spin-polarised): 2.8 min on 4 vCPUs (Intel Xeon)."]}}